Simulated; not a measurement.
{"formula": "Ra2La2Mn4O11", "space_group": "Cmmm", "property": "magnetic ordering temperature, exchange couplings and magnons", "method": {"name": "r²SCAN+U (U = 1.7 eV on Mn) fit to collinear orders' energies, with a classical Monte Carlo", "program": "The DFT code and UppASD 6.0.2", "known_error": "On oxides and fluorides with a U it was mostly too low, and came within a quarter of the measured ordering temperature for 7 of 9 in our first test but only 1 of 11 in a second, where it gave 0.1 to 2 times the measured one, and it was far too high for a ferromagnetic iodide."}, "notes": ["The couplings are from the energies of collinear orders, with the relaxed crystal held. 23 runs were made, in cells of up to 38 atoms. The k-meshes have 36 to 72 points.", "The magnons are from linear spin-wave theory without anisotropy.", "The Curie–Weiss temperature is much rougher than an ordering temperature, and can have the wrong sign where couplings compete.", "A coupling's neighbours are the number of such pairs that an atom of its first site has, on average.", "With the same couplings, quantum spins S would have mean-field and Curie–Weiss temperatures (S + 1)/S times as large as these classical ones.", "With a U the couplings and magnons may still be too strong. Classical spins order too low, which can hide that in the temperature.", "An element's sites are numbered as they come in the structure.", "The values leave out spin–orbit coupling.", "The remaining notes are on the crystal's structure and ground state.", "Nearly all the compounds of Ra from which the hull is built are copies of like elements' compounds, so a missing competing phase is likelier than usual.", "In our tests on oxides, the gap in r²SCAN with a U missed measured ones by 0.5 eV on average, and was about as often too wide as too narrow.", "r²SCAN+U can choose the wrong magnetic order, or give one to a crystal that really has none."], "caution": "Some of these results are doubtful; see the notes after them.", "structure": {"cell": {"a": 8.299, "b": 15.607, "c": 3.893}, "sites": [["Ra", "4e", 0.25, 0.25, 0], ["La", "4g", 0.2672, 0, 0], ["Mn", "4j", 0, 0.1185, 0.5], ["Mn", "4j", 0, 0.3761, 0.5], ["O", "2c", 0.5, 0, 0.5], ["O", "4i", 0, 0.0944, 0], ["O", "4i", 0, 0.3848, 0], ["O", "4j", 0, 0.2544, 0.5], ["O", "8q", 0.2285, 0.1047, 0.5]], "relaxed_in": "r²SCAN+U (U = 1.7 eV on Mn)", "starting_structure": "a guess, made by putting other elements into another crystal's structure, with its cell estimated from like compounds, by learned potentials and a fit to DFT's volumes"}, "values": {"neel_temperature_K": 169, "mean_field_temperature_K": 297, "curie_weiss_temperature_K": 226, "model_keeps_the_order": true, "magnon_bandwidth_meV": 72, "fastest_magnon_speed_km_per_s": 5.3, "slowest_magnon_speed_km_per_s": 2.0, "mean_spins_with_what_they_induce_μB": {"Mn1": 4.0, "Mn2": 4.0}, "chief_couplings": [{"pair": "Mn1–Mn1", "distance_Å": 3.7, "neighbours": 1, "spins": "opposed", "J_meV": -14.9}, {"pair": "Mn1–Mn1", "distance_Å": 5.37, "neighbours": 2, "spins": "opposed", "J_meV": -1.6}, {"pair": "Mn2–Mn2", "distance_Å": 3.89, "neighbours": 2, "spins": "parallel", "J_meV": 4.2}, {"pair": "Mn1–Mn2", "distance_Å": 4.02, "neighbours": 1, "spins": "parallel", "J_meV": 28.4}, {"pair": "Mn1–Mn2", "distance_Å": 4.15, "neighbours": 2, "spins": "parallel", "J_meV": 17.4}]}, "ground_state": {"method": "r²SCAN+U", "program": "dft", "energy_above_hull_meV_per_atom": 0, "magnetic_order": "antiferromagnetic"}, "notes_on_the_results": {"notes": ["They are fitted to E = −Σ J e·e over pairs of unit vectors, so a positive J favours parallel spins. There are 7 couplings, out to 5.4 Å, which take in those of longer bonds. Of the couplings, 2 are too small to tell from none, and taken as none. The fit misses the energies by 1.3 meV per spin, where those energies span 74 meV per spin. So large a misfit could hide weak couplings that matter, so the results are rough.", "All of one atom's couplings add up to: Mn1 +81.3, Mn2 +71.7 meV. In such a sum each counts as positive where it favours this order. In the model, parallel spins lie 9.1 meV per spin above this order, with the structure held.", "In the model this order is stable against every small turn, so no spiral, canting or other order lies lower."]}, "run_times": {"this_property": ["r²SCAN+U single point, 18 runs (38 atoms, 36 k-points, spin-polarised): 33 to 96 s each on 16 vCPUs (Intel Xeon), summing to 16 min.", "r²SCAN+U single point, 5 runs (19 atoms, 72 k-points, spin-polarised): 1.9 to 2.8 min each on 4 vCPUs (Intel Xeon), summing to 12 min.", "UppASD, classical Heisenberg Monte Carlo temperature scan with the model's ground state and spin waves (8 spins and 22 couplings per cell, supercells of some thousands of spins): 19 s on 16 vCPUs (Intel Xeon).", "Together these used 5.1 vCPU-hours."]}}